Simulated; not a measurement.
{"formula": "Sr2Ca3Bi4", "space_group": "P2_1/c", "property": "relaxed structure and formation energy", "method": {"name": "r²SCAN+rVV10", "program": "our DFT code"}, "notes": ["A learned potential took the relaxation's first steps, and DFT finished it. No distortion of lower symmetry was looked for, except any that an order of spins or orbitals brings, so the crystal may be unstable against one.", "The hull is built from a list of measured and predicted phases of these elements, in the same method. Most of those were relaxed by a learned potential and then loosely by DFT, which in a few left the potential's cell as it was.", "Without spin–orbit coupling, which lowers free atoms of Tl, Pb, Bi and Po, the cohesive energy is too high.", "A label such as Ca1 counts that element's sites, in the structure's order.", "The formation energy is relative to fcc Sr (ferromagnetic in r²SCAN+rVV10, unlike the real metal; the moments lower that metal by about 8 meV per Sr atom), fcc Ca and rhombohedral Bi.", "Our list of phases has no other structure of this formula, so none was compared.", "Without spin–orbit coupling, the gap in r²SCAN+rVV10 of a compound of Pb, Bi or Po can be far wider than the real one, as it is in PbTe and Bi₂Te₃."], "caution": "Some of these results are doubtful; see the notes after them.", "structure": {"cell": {"a": 9.059, "b": 8.549, "c": 8.477, "beta": 113.03}, "sites": [["Sr", "4e", 0.3182, 0.1848, 0.4528], ["Ca", "2a", 0, 0, 0], ["Ca", "4e", 0.2765, 0.6497, 0.2803], ["Bi", "4e", 0.0033, 0.1284, 0.6275], ["Bi", "4e", 0.4015, 0.5413, 0.676]], "relaxed_in": "r²SCAN+rVV10", "before_relaxation": {"source": "a calculated one from the Alexandria database", "space_group": "P2_1/c", "cell": {"a": 9.077, "b": 8.701, "c": 8.538, "beta": 112.33}, "sites": [["Sr", "4e", 0.3192, 0.1859, 0.4509], ["Ca", "2a", 0, 0, 0], ["Ca", "4e", 0.2708, 0.6509, 0.2744], ["Bi", "4e", 0.0037, 0.1312, 0.6298], ["Bi", "4e", 0.4035, 0.5427, 0.6728]]}}, "values": {"formation_energy_eV_per_atom": -1.075, "energy_above_hull_meV_per_atom": 0, "cohesive_energy_eV_per_atom": 3.38, "band_gap_eV": 0.06, "gap_is_direct": false, "least_direct_gap_eV": 0.17, "density_g_per_cm3": 6.22, "volume_Å3_per_atom": 33.56, "magnetic_order": "none", "formation_energy_with_spin_orbit_eV_per_atom": -1.057, "band_gap_with_spin_orbit_eV": 0.0, "states_at_fermi_level_with_spin_orbit_per_eV_per_atom": 0.16, "dimensions_of_bonding": 3, "is_polar": false, "nearest_neighbours_Å": {"Bi–Bi": 3.07, "Ca–Bi": 3.13, "Sr–Bi": 3.35}, "neighbours": {"Sr": "7 Bi at 3.35 to 3.91 Å and 5 Ca at 3.76 to 4.20 Å", "Ca1": "6 Bi (4 at 3.35 and 2 at 3.37 Å), 4 Ca (2 at 3.88 and 2 at 4.03 Å) and 4 Sr (2 at 4.08 and 2 at 4.11 Å)", "Ca2": "6 Bi at 3.13 to 3.49 Å, 3 Sr (1 at 3.76, 1 at 4.10 and 1 at 4.20 Å) and 2 Ca at 3.88 and 4.03 Å", "Bi1": "1 Bi at 3.07 Å, 5 Ca at 3.31 to 3.49 Å and 3 Sr (1 at 3.48, 1 at 3.72 and 1 at 3.82 Å)", "Bi2": "4 Ca at 3.13 to 3.37 Å and 4 Sr at 3.35 to 3.91 Å"}, "lowest_mixture_of_other_formulas": [{"formula": "Sr3Ca2Bi4", "space_group": "P2_1/c", "share_of_atoms": 0.667, "formation_energy_eV_per_atom": -1.078, "structure_is_by_analogy": true}, {"formula": "Ca5Bi4", "space_group": "Cmce", "share_of_atoms": 0.333, "formation_energy_eV_per_atom": -1.022, "structure_is_from": "our own calculations"}], "energy_above_that_mixture_meV_per_atom": -15}, "notes_on_the_results": {"notes": ["The values with spin–orbit coupling rest on a further run, with no atom moved. All the others leave it out. In our tests on six compounds, our DFT code and VASP differed by 0.01 eV per atom on average in the coupling's effect on the formation energy. The states at the Fermi level that it has with the coupling are averaged over about 0.1 eV. The states at the Fermi level with the coupling are only rough, and may be far too few, since their tetrahedra aren't corrected for the bands' curvature.", "With a gap as narrow as this crystal's, r²SCAN+rVV10 can put the wrong valley lowest, as it does in Ge.", "The relaxed crystal is itself among the listed phases, one from Alexandria.", "No moments survive from a start with parallel spins.", "The band gap is indirect, from a point near k = (0.02, 0, −0.37) to a point near k = (0.36, 0, −0.47). At their nearest, the two edges' k-points lie 0.24 Å⁻¹ apart. The least direct gap lies at a point near k = (0.06, 0, −0.42). Here k is in the reciprocal axes of the conventional cell.", "With spin–orbit coupling any gap is at most 0.04 eV."], "on_the_method": {"known_error": "On compounds with a large volume per atom in our tests, it missed measured formation enthalpies by 0.06 eV per atom and volumes by 1.7% on average. Its competing phases and elements may have used any of our builds. Put on one zero, their energies agreed within 0.13 meV per atom in nine of ten, but about one magnetic run in fifty ended in another state."}}, "run_times": {"relaxation_and_ground_state": ["The learned potential PET-MAD, first guess at the structure, which DFT may not use (18 atoms): 19 s on 4 vCPUs (AMD EPYC).", "Our DFT code, r²SCAN+rVV10 single point, 3 runs (18 atoms): from 9 s (16 k-points, spin-polarised) to 13 s (72 k-points) on 16 vCPUs (AMD EPYC), summing to 32 s.", "Our DFT code, r²SCAN+rVV10 single point, 2 runs (18 atoms, 3×3×3 k-mesh): 14 s (light settings) and 16 s on 4 vCPUs (AMD EPYC).", "Our DFT code, r²SCAN+rVV10 relaxation (18 atoms, 36 k-points, 6 steps): 22 s on 16 vCPUs (AMD EPYC).", "Our DFT code, r²SCAN+rVV10 single point with band energies, 3 runs (18 atoms, 40 k-points): from 16 s (bands at 20 k-points) to 35 s (bands at 88 k-points) on 16 vCPUs (AMD EPYC), summing to 78 s.", "Our DFT code, r²SCAN+rVV10+SOC single point with band energies (18 atoms, 3×3×3 k-mesh, bands at 16 k-points): 35 s on 16 vCPUs (AMD EPYC).", "Our DFT code, r²SCAN+rVV10+SOC single point with density of states (18 atoms, 36 k-points, 288-point k-mesh for the density of states): 12 min on 16 vCPUs (AMD EPYC).", "Together these used 4.0 vCPU-hours."]}}